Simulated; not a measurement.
{"series": "A molecule breaks one of a surface atom's bonds (the proton's relay: none; the surface: β-Si₃N₄(0001) with 6.0 NH₂ and 6.0 NH per nm²; the site: 1; the bond: to *N (a back bond); the atom's end groups: F₃; the atom's bonds to the solid: 1; the earlier steps: 2 × HF; the reacting element: Ge)", "what_changes": "the etchant", "about": "These values are gathered from the members' own records, and the series may have further members that aren't given here. A pair of members is compared in the methods that have both. The methods disagree on it if two put it in opposite orders, each by more than any stated margin, and it's otherwise too close to tell if one is within that margin. Signs are counted likewise. A percentage is null where the mean size is within the margin. Agreement between methods doesn't show that they're right.", "quantities": [{"quantity": "the barrier from the lowest earlier minimum on the surface to the saddle, in eV"}, {"quantity": "the largest rise on the whole way from the reactants to the products, any desorption included, in eV"}, {"quantity": "the saddle's energy from the gas, in eV"}, {"quantity": "the adsorption energy, in eV"}, {"quantity": "the reaction energy, in eV", "methods_and_checks": ["Plane-wave PAW DFT on slabs in VASP 6.6.1, with no zero-point terms. A learned potential proposed the structures, r²SCAN+rVV10 converged them, and any other method is a single point on those. Where 17 saddles from the same search were set against experiments, mostly for small molecules on silicon and metals, r²SCAN+rVV10's energy from the gas was off by 0.38 eV on average (70% of their mean size), and too low in 16. Against seven measured activation energies of eliminations from silanes, halodisilanes and germanes in the gas, r²SCAN+rVV10 with zero-point terms was off by 0.18 eV on average (8%), and missed our mark on the changes between like reactions (0.28 eV off, or about 100% of their mean size). On those molecules ωB97M-V (7%) and CCSD(T) (5%) met our marks. The highest step of one atom's removal didn't predict the measured activation energies of eight whole etches of Si and SiO₂, and missed our mark. Three of those, all by halogens or their atoms, had a stage for which no path to a stable product was found, and the other five were off by 0.8 eV on average (about 80%). These checks, and any counts of repeated searches, are from calculations in our DFT code, another code. The quickest 26 of 28 steps that were searched afresh in both codes had the same sort of outcome, though in one a search found only a part of the path. Their r²SCAN+rVV10 barriers and other energies differed by a mean 0.018 eV (under 2%), and by at most 0.05 eV but for two reaction energies (0.13 and 0.28 eV), whose searches probably found different products. The other 2 weren't compared. RPBE has no dispersion term, so can put a state that dispersion binds, as it does a large adsorbed molecule, far too high. The methods' agreement is therefore also counted without it. A value “on a cluster” is a hybrid's on the slab, corrected to the named method on a cluster that is cut from it, and so isn't independent of that hybrid's."], "members": [{"member": "HCl", "note": "Its own record lists a doubt. In its adsorbed complex a proton is shared or has passed to a base. Its path starts after some of the surface's atoms have changed their bonds, whose barrier wasn't calculated. It counts from a form of the surface 0.39 eV below the prepared one.", "r²SCAN+rVV10": 0.53, "HSE06-D3(BJ)": 0.45, "rev-vdW-DF2": 0.39, "RPBE": -0.45, "ωB97M-V on a cluster": 0.48}, {"member": "HF", "note": "Its own record lists a doubt. It counts from a form of the surface 0.39 eV below the prepared one.", "r²SCAN+rVV10": 0.68, "HSE06-D3(BJ)": 0.63, "rev-vdW-DF2": 0.56, "RPBE": -0.29, "ωB97M-V on a cluster": 0.62}, {"member": "H₂O", "note": "Its own record lists a doubt. Its path starts after some of the surface's atoms have changed their bonds, whose barrier wasn't calculated. It counts from a form of the surface 0.39 eV below the prepared one.", "r²SCAN+rVV10": 0.83, "HSE06-D3(BJ)": 0.78, "rev-vdW-DF2": 0.69, "RPBE": -0.13, "ωB97M-V on a cluster": 0.77}], "agreement": {"margin": 0.03, "all methods but RPBE and ωB97M-V on a cluster": {"on_each_member's_sign": {"agree": 3, "disagree": 0}, "on_each_pair's_order": {"agree": 3, "disagree": 0}}, "all methods": {"on_each_member's_sign": {"agree": 0, "disagree": 3}, "on_each_pair's_order": {"agree": 3, "disagree": 0}}, "HSE06-D3(BJ) against r²SCAN+rVV10": {"on_each_member's_sign": {"agree": 3, "disagree": 0}, "on_each_pair's_order": {"agree": 3, "disagree": 0}, "mean_difference": -0.06, "mean_absolute_difference_as_percent_of_the_mean_size": 8.8, "mean_absolute_difference_in_changes_between_members_as_percent_of_their_mean_size": 10.0}, "rev-vdW-DF2 against r²SCAN+rVV10": {"on_each_member's_sign": {"agree": 3, "disagree": 0}, "on_each_pair's_order": {"agree": 3, "disagree": 0}, "mean_difference": -0.133, "mean_absolute_difference_as_percent_of_the_mean_size": 19.6, "mean_absolute_difference_in_changes_between_members_as_percent_of_their_mean_size": 6.7}, "RPBE against r²SCAN+rVV10": {"on_each_member's_sign": {"agree": 0, "disagree": 3}, "on_each_pair's_order": {"agree": 3, "disagree": 0}, "mean_difference": -0.97, "mean_absolute_difference_as_percent_of_the_mean_size": 142.6, "mean_absolute_difference_in_changes_between_members_as_percent_of_their_mean_size": 6.7}, "ωB97M-V on a cluster against r²SCAN+rVV10": {"on_each_member's_sign": {"agree": 3, "disagree": 0}, "on_each_pair's_order": {"agree": 3, "disagree": 0}, "mean_difference": -0.0567, "mean_absolute_difference_as_percent_of_the_mean_size": 8.3, "mean_absolute_difference_in_changes_between_members_as_percent_of_their_mean_size": 3.3}}}]}